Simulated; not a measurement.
{"formula": "RbBeScTe3", "space_group": "Cmcm", "property": "effective masses", "method": {"name": "r²SCAN+rVV10 without spin–orbit coupling or phonons, as the bare bands' conductivity masses, averaged over each edge's carriers at 300 K", "program": "The DFT code and BoltzTraP2 26.3.1", "known_error": "In our tests against HSE06 with spin–orbit coupling, r²SCAN's mean masses were 8% off for the electrons of 12 semiconductors and 13% off for the holes of nine, which were mostly too light."}, "notes": ["A carrier's mass is the harmonic mean over directions.", "The distance to the next band is the least at one k-point, among the states within 0.1 eV of the edge.", "Spin–orbit coupling on its heavy atoms can change the masses markedly.", "Coordinates of k are in the reciprocal axes of the conventional cell.", "The remaining notes are on the crystal's structure and ground state.", "Without spin–orbit coupling, a narrow gap in r²SCAN+rVV10 of a compound of Sb, Te, Hg or Tl can be too wide as well as too narrow.", "With spin–orbit coupling a gap in r²SCAN+rVV10 is usually too narrow, so it needn't be nearer the real one than the gap without."], "values": {"electron_mass_mₑ": 0.67, "electron_masses_by_direction_mₑ": {"along a": 0.28, "along c": 1.6, "along b": 3.8}, "electron_density_of_states_mass_mₑ": 1.1, "effective_density_of_conduction_states_at_300_K_per_cm3": 2.8e+19, "conduction_bottom_at": "zone-boundary point k = (0, 1, 0)", "distance_to_the_next_conduction_band_eV": 0.13, "hole_mass_mₑ": 0.37, "hole_masses_by_direction_mₑ": {"along a": 0.15, "along c": 0.95, "along b": 2.8}, "hole_density_of_states_mass_mₑ": 0.66, "effective_density_of_valence_states_at_300_K_per_cm3": 1.4e+19, "valence_top_at": "Γ", "distance_to_the_next_valence_band_eV": 0.2}, "structure": {"cell": {"a": 4.143, "b": 16.012, "c": 11.071}, "sites": [["Rb", "4c", 0, 0.2566, 0.25], ["Be", "4c", 0, 0.5376, 0.25], ["Sc", "4a", 0, 0, 0], ["Te", "4c", 0, 0.943, 0.25], ["Te", "8f", 0, 0.3794, 0.5634]], "relaxed_in": "r²SCAN+rVV10", "starting_structure": "a calculated one from the Open Quantum Materials Database"}, "ground_state": {"method": "r²SCAN+rVV10", "program": "dft", "energy_above_hull_meV_per_atom": 6, "magnetic_order": "none"}, "run_times": {"this_property": ["r²SCAN+rVV10 single point with band energies, 6 runs (12 atoms, 24 k-points): from 5 s (bands at 34 k-points) to 24 s (bands at 320 k-points) on 16 vCPUs, summing to 86 s.", "BoltzTraP2, band interpolation and Boltzmann transport (12 atoms, 6 bands, 660 irreducible k-points): 17 s on 4 vCPUs (Intel Xeon).", "Together these used 24 vCPU-minutes."]}}